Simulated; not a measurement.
{"material": "amorphous Si₇₀N₃₀ at 2.450 g/cm³", "family": "covalent amorphous films", "design": {"base": "Si", "second": "N", "second_percent": 30, "third": null, "third_percent": 0, "fourth": null, "fourth_percent": 0, "packing": 94}, "nominal_atomic_percent": {"N": 30.0, "Si": 70.0}, "method": "One cell of this glass, which learned potentials quenched from the melt and DFT then relaxed. One cell's values scatter about the glass's. Springs hindered gas molecules from forming while it was hot, and where there is Si they also hinder any O from bonding to C or H. The density is an input. So fast a quench leaves far more dangling bonds than a real film has, and the composition may really crystallise or unmix. VASP then calculated the cells in r²SCAN+rVV10 at one k-point, without spin. A cell counts as relaxed if no force is over 0.15 eV/Å. A learned potential proposes how the ions follow a strain or a field, and directions in which it slides are pinned. That can leave one cell's modulus a fifth too high. The moduli are Voigt's averages, an upper bound. Neighbours are counted within 0.4 Å of the sum of their covalent radii but not across four-membered rings, and their means are over the atoms other than hydrogen. The mean bond length averages each kind of bond's median, and leaves out bonds to hydrogen. The formation energy is from the elements' crystals and molecules, whose runs had their own cutoff and k-meshes, with no correction. The electrons' responses are plain r²SCAN's. The spectrum is of independent electrons on a finer mesh, with the empty bands raised by HSE06's shift. The index is at 633 nm, from ε∞ in a finite field, with that spectrum's dispersion. A defect's absorption can pull a cell's index below √ε∞.", "check_against_measurements": {"summary": "Against measurements on deposited films, at their measured densities, this method's mean error, and its root-mean-square error in a change, were: Young's modulus 15% high and 31% (9 cases, and 4 with no value); index 31% high and 76% (10 cases, and 7 with no value); dielectric constant κ 4% low and 23% (13 cases, and 1 with no value). Over amorphous materials of all sorts, they were 1% high and 2% for 50 bond lengths, and 1% high and 13% for 53 coordination numbers. The index did no better than predicting no change. No formation energy or thermal conductivity was compared.", "properties": {"Young's modulus": {"bar": "missed, with an error in a change of 31%, against a bar of 22% and 143% for predicting no change", "least_change_taken_as_resolved": "37%"}, "dielectric constant κ": {"bar": "missed, with an error in a change of 23%, against a bar of 15% and 40% for predicting no change", "least_change_taken_as_resolved": "27%"}, "mean bond length": {"bar": "missed, with an error in a change of 2.7% among films, against a bar of 2% and 22% for predicting no change", "least_change_taken_as_resolved": "4%"}, "mean coordination number": {"bar": "missed, with an error in a change of 13% (15% among films), against a bar of 10% and 69% for predicting no change", "least_change_taken_as_resolved": "17%"}}, "failed": {"refractive index": "an error in a change of 76%, against a bar of 3.5% and 18% for predicting no change"}}, "atoms_in_the_cell": {"N": 30, "Si": 70}, "density_g_per_cm3": 2.45, "youngs_modulus_gpa": 146.166, "mean_coordination": 3.66, "mean_bond_length_angstrom": 2.087, "formation_energy_ev_per_atom": -0.355, "pressure_gpa": -3.704, "bulk_modulus_gpa": 84.852, "shear_modulus_gpa": 60.255, "failures": [], "structure_from_the_learned_potential": {"cubic_cell_side_angstrom": 11.738, "positions_angstrom": {"N": [[0.639, 4.873, 2.908], [6.832, 6.891, 9.185], [6.288, 6.004, 6.703], [3.893, 7.243, 5.657], [3.439, 5.183, 3.694], [0.42, 11.034, 8.606], [3.697, 9.991, 5.833], [9.939, 4.3, 4.322], [11.465, 6.968, 7.971], [9.85, 6.093, 2.359], [7.999, 6.556, 4.558], [10.668, 6.988, 5.088], [11.11, 3.98, 8.425], [6.38, 8.619, 5.827], [9.497, 0.174, 8.108], [0.048, 2.044, 3.609], [8.733, 7.345, 7.15], [7.223, 3.775, 5.159], [1.45, 8.175, 5.159], [0.316, 7.644, 2.504], [10.529, 9.442, 6.901], [9.334, 5.834, 9.415], [11.04, 9.52, 4.178], [10.172, 0.098, 5.309], [9.661, 2.637, 6.385], [2.854, 0.617, 7.336], [0.524, 3.952, 5.713], [1.018, 10.892, 5.901], [4.719, 8.208, 8.046], [0.044, 1.525, 7.152]], "Si": [[6.183, 7.332, 10.749], [0.042, 7.974, 4.19], [8.015, 7.767, 0.313], [0.149, 9.196, 1.621], [6.681, 8.233, 2.154], [6.028, 4.333, 6.27], [8.47, 7.191, 8.872], [3.729, 1.41, 4.17], [11.108, 10.409, 5.599], [7.659, 3.65, 1.786], [10.717, 2.988, 9.903], [8.512, 1.803, 2.93], [11.299, 3.165, 6.919], [6.136, 3.35, 0.051], [4.381, 4.831, 9.157], [6.33, 0.218, 6.983], [9.427, 9.093, 10.28], [10.982, 5.641, 9.016], [6.29, 3.971, 3.656], [6.595, 6.337, 3.485], [10.484, 0.816, 3.682], [4.297, 8.156, 2.096], [7.835, 10.034, 3.21], [4.943, 0.405, 2.172], [11.516, 6.072, 1.902], [4.037, 3.847, 4.789], [7.287, 0.077, 1.796], [5.496, 6.598, 8.14], [1.77, 7.169, 10.745], [6.959, 10.224, 5.437], [9.133, 1.138, 9.58], [4.06, 11.71, 6.191], [8.135, 11.182, 10.963], [5.0, 9.062, 9.589], [3.26, 10.252, 10.681], [10.461, 10.431, 8.404], [2.354, 4.853, 2.345], [10.124, 1.031, 6.747], [2.347, 3.8, 8.734], [4.327, 0.564, 10.251], [8.723, 5.632, 1.067], [10.236, 10.301, 2.834], [4.291, 6.711, 4.046], [11.717, 8.792, 11.093], [10.384, 7.682, 6.736], [4.395, 1.859, 0.459], [1.272, 9.798, 9.475], [2.077, 4.524, 6.327], [2.325, 2.747, 1.123], [1.405, 7.641, 8.37], [3.557, 1.806, 8.434], [3.237, 6.49, 0.777], [6.244, 11.112, 9.365], [2.255, 6.979, 6.215], [0.262, 5.536, 11.223], [7.404, 7.155, 6.047], [8.801, 3.16, 4.987], [1.127, 3.392, 10.858], [9.036, 4.566, 10.582], [1.747, 10.644, 2.721], [2.112, 9.832, 5.052], [4.967, 5.389, 11.345], [1.572, 1.338, 2.957], [11.618, 3.786, 4.076], [7.403, 2.893, 9.801], [3.613, 10.296, 1.391], [5.656, 3.022, 8.164], [1.159, 0.216, 7.283], [4.679, 8.621, 6.355], [9.57, 6.002, 4.106]]}}, "structure_relaxed_by_dft": {"cubic_cell_side_angstrom": 11.738, "positions_angstrom": {"N": [[0.642, 4.876, 2.911], [6.832, 6.9, 9.189], [6.281, 6.007, 6.717], [3.917, 7.255, 5.673], [3.451, 5.192, 3.686], [0.43, 11.059, 8.591], [3.712, 9.996, 5.82], [9.941, 4.288, 4.311], [11.466, 6.979, 8.0], [9.84, 6.079, 2.368], [8.011, 6.554, 4.589], [10.678, 6.987, 5.096], [11.13, 3.982, 8.438], [6.413, 8.63, 5.893], [9.506, 0.176, 8.085], [0.072, 2.037, 3.604], [8.751, 7.327, 7.176], [7.223, 3.791, 5.147], [1.472, 8.172, 5.142], [0.312, 7.637, 2.485], [10.539, 9.444, 6.89], [9.319, 5.82, 9.431], [11.064, 9.508, 4.169], [10.208, 0.101, 5.285], [9.669, 2.641, 6.379], [2.884, 0.617, 7.315], [0.517, 3.965, 5.71], [1.036, 10.885, 5.899], [4.714, 8.207, 8.079], [0.056, 1.525, 7.126]], "Si": [[6.189, 7.327, 10.771], [0.055, 7.959, 4.187], [8.032, 7.73, 0.337], [0.167, 9.201, 1.616], [6.662, 8.188, 2.149], [6.024, 4.351, 6.261], [8.475, 7.207, 8.908], [3.753, 1.402, 4.132], [11.13, 10.401, 5.586], [7.634, 3.57, 1.759], [10.715, 2.965, 9.908], [8.537, 1.794, 2.934], [11.305, 3.166, 6.925], [6.135, 3.316, 0.001], [4.349, 4.853, 9.163], [6.349, 0.24, 6.983], [9.432, 9.1, 10.215], [10.978, 5.643, 9.043], [6.318, 4.046, 3.647], [6.579, 6.373, 3.551], [10.507, 0.812, 3.652], [4.278, 8.16, 2.079], [7.826, 9.962, 3.21], [4.943, 0.401, 2.149], [11.507, 6.065, 1.905], [3.997, 3.871, 4.814], [7.278, 0.059, 1.857], [5.49, 6.596, 8.16], [1.727, 7.151, 10.73], [6.941, 10.219, 5.45], [9.122, 1.144, 9.555], [4.078, 11.715, 6.16], [8.142, 11.16, 10.938], [5.001, 9.063, 9.63], [3.251, 10.241, 10.684], [10.469, 10.433, 8.4], [2.354, 4.863, 2.346], [10.134, 1.034, 6.724], [2.331, 3.793, 8.719], [4.291, 0.562, 10.248], [8.665, 5.616, 1.116], [10.223, 10.268, 2.837], [4.291, 6.742, 4.046], [11.699, 8.81, 11.083], [10.39, 7.683, 6.75], [4.385, 1.857, 0.441], [1.259, 9.823, 9.471], [2.042, 4.559, 6.344], [2.332, 2.763, 1.123], [1.402, 7.664, 8.37], [3.565, 1.809, 8.431], [3.215, 6.485, 0.757], [6.213, 11.095, 9.365], [2.272, 7.01, 6.218], [0.236, 5.508, 11.256], [7.424, 7.147, 6.085], [8.8, 3.154, 4.98], [1.122, 3.382, 10.861], [8.997, 4.537, 10.578], [1.743, 10.663, 2.737], [2.123, 9.836, 5.034], [4.978, 5.389, 11.347], [1.592, 1.343, 2.932], [11.617, 3.781, 4.068], [7.395, 2.912, 9.75], [3.59, 10.297, 1.383], [5.617, 3.07, 8.171], [1.181, 0.223, 7.265], [4.684, 8.632, 6.397], [9.576, 5.994, 4.124]]}}, "run_times": ["melt and quenches on learned NEPs in LAMMPS, and an anneal on PET-MAD-S 1.6, 6 runs (100 atoms): 3,527 to 4,687 s each on 4 vCPUs (AMD EPYC).", "r²SCAN+rVV10 relaxation in VASP, 6 runs (100 atoms): 649 to 1,143 s each on 16 vCPUs (AMD EPYC).", "r²SCAN response to a field in VASP, 3 runs (100 atoms): 1,635 to 2,442 s each on 16 vCPUs (AMD EPYC).", "r²SCAN+rVV10 force constants in VASP, 3 runs (100 atoms): 531 to 884 s each on 16 vCPUs (AMD EPYC).", "r²SCAN+rVV10 elastic constants in VASP, 6 runs (100 atoms): 870 to 2,268 s each on 16 vCPUs (AMD EPYC).", "HSE06 levels in VASP, 4 runs (100 atoms): 92 to 138 s each on 16 vCPUs (AMD EPYC).", "r²SCAN optical spectrum in VASP, 4 runs (100 atoms): 573 to 886 s each on 16 vCPUs (AMD EPYC).", "r²SCAN response to a field in VASP, with no result: 6,929 s on 16 vCPUs (AMD EPYC)."]}